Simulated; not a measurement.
{"formula": "Cs2Ag2Ni(SCN)6·2H2O", "space_group": "P2_1/c", "property": "electric field gradients and quadrupole couplings", "method": {"name": "r²SCAN+rVV10", "program": "our DFT code", "known_error": "In our tests on 74 crystals, none a known magnet or with a U, 83 quadrupole couplings lay typically 10% from the measured ones, but small ones can be far off, and in four salts with nearly degenerate d orbitals Fe's Mössbauer splittings were mostly 1.6 to 3 times too large."}, "notes": ["The gradients are for atoms at rest. Vzz is the tensor's principal value of largest size. A coupling is the size of eQVzz/h, for the isotope's tabulated quadrupole moment Q (Stone, IAEA, INDC(NDS)-0833, 2021). A site's number counts its element's sites in the structure's order.", "The gradient at Ni is less sure than the known error says. In our repeats of gradients over 0.3 × 10²¹ V/m² that passed our other checks, our DFT code's and VASP's sizes differed by over a quarter at 17 of 48 sites of Ni and 12 of 44 of Ir, against 4% of all others.", "The gradients are those of the magnetic state, whose order, uneven filling of the orbitals or slight distortion can give a site a gradient or an asymmetry that the structure's symmetry forbids. Where it makes a site's atoms differ, the largest is given. An NQR line leaves out the hyperfine field of that order, which would split it.", "Our tests had no ²H, and no ¹⁴N in a molecule. Where water or a CH₃, NH₃ or NH₄ group turns, a measured coupling is an average, and can be far smaller.", "The remaining notes are on the crystal's structure and ground state.", "Without a U, the gap in r²SCAN+rVV10 of a compound with moments on an open d shell can be several times too narrow.", "r²SCAN+rVV10 can choose the wrong magnetic order, or give one to a crystal that really has none."], "caution": "Some of these results are doubtful; see the notes after them.", "structure": {"cell": {"a": 7.309, "b": 19.091, "c": 7.295, "beta": 95.72}, "sites": [["Cs", "4e", 0.2223, 0.1166, 0.4589], ["Ag", "4e", 0.2788, 0.7079, 0.0517], ["Ni", "2a", 0, 0, 0], ["C", "4e", 0.0209, 0.659, 0.6231], ["C", "4e", 0.1916, 0.5451, 0.1542], ["C", "4e", 0.4788, 0.1512, 0.9576], ["O", "4e", 0.274, 0.0166, 0.1136], ["N", "4e", 0.0101, 0.604, 0.5522], ["N", "4e", 0.1002, 0.5182, 0.2571], ["N", "4e", 0.4773, 0.1011, 0.8633], ["H", "4e", 0.3344, 0.0414, 0.0192], ["H", "4e", 0.3454, 0.5265, 0.6364], ["S", "4e", 0.0329, 0.7345, 0.7306], ["S", "4e", 0.3077, 0.5785, 0.9958], ["S", "4e", 0.4744, 0.2194, 0.0935]], "relaxed_in": "r²SCAN+rVV10", "starting_structure": "a calculated one from the Open Quantum Materials Database"}, "values": {"sites": {"Cs": {"Vzz_1e21_V_per_m2": -2.85, "asymmetry": 0.9, "isotope": "133Cs", "quadrupole_coupling_size_MHz": 0.236, "highest_NQR_line_MHz": 0.046}, "Ag": {"Vzz_1e21_V_per_m2": 4.24, "asymmetry": 0.48}, "Ni": {"Vzz_1e21_V_per_m2": 4.42, "asymmetry": 0.22, "isotope": "61Ni", "quadrupole_coupling_size_MHz": 17.3, "highest_NQR_line_MHz": 8.72}, "C1": {"Vzz_1e21_V_per_m2": -2.97, "asymmetry": 0.02}, "C2": {"Vzz_1e21_V_per_m2": -3.12, "asymmetry": 0.03}, "C3": {"Vzz_1e21_V_per_m2": -3.34, "asymmetry": 0.06}, "O": {"Vzz_1e21_V_per_m2": -12.8, "asymmetry": 0.77, "isotope": "17O", "quadrupole_coupling_size_MHz": 7.92, "highest_NQR_line_MHz": 2.17}, "N1": {"Vzz_1e21_V_per_m2": -3.61, "asymmetry": 0.2, "Vzz_axis": "towards a neighbouring C", "isotope": "14N", "quadrupole_coupling_size_MHz": 1.79, "highest_NQR_line_MHz": 1.43}, "N2": {"Vzz_1e21_V_per_m2": -3.37, "asymmetry": 0.27, "Vzz_axis": "towards a neighbouring C", "isotope": "14N", "quadrupole_coupling_size_MHz": 1.67, "highest_NQR_line_MHz": 1.36}, "N3": {"Vzz_1e21_V_per_m2": -4.71, "asymmetry": 0.16, "Vzz_axis": "towards a neighbouring C", "isotope": "14N", "quadrupole_coupling_size_MHz": 2.33, "highest_NQR_line_MHz": 1.84}, "H1": {"Vzz_1e21_V_per_m2": 3.67, "asymmetry": 0.11, "isotope": "2H", "quadrupole_coupling_size_MHz": 0.254, "highest_NQR_line_MHz": 0.197}, "H2": {"Vzz_1e21_V_per_m2": 3.51, "asymmetry": 0.11, "isotope": "2H", "quadrupole_coupling_size_MHz": 0.242, "highest_NQR_line_MHz": 0.189}, "S1": {"Vzz_1e21_V_per_m2": 20.9, "asymmetry": 0.2, "isotope": "33S", "quadrupole_coupling_size_MHz": 35.0, "highest_NQR_line_MHz": 17.6}, "S2": {"Vzz_1e21_V_per_m2": 20.7, "asymmetry": 0.35, "isotope": "33S", "quadrupole_coupling_size_MHz": 34.7, "highest_NQR_line_MHz": 17.7}, "S3": {"Vzz_1e21_V_per_m2": 20.4, "asymmetry": 0.26, "isotope": "33S", "quadrupole_coupling_size_MHz": 34.3, "highest_NQR_line_MHz": 17.3}}}, "ground_state": {"method": "r²SCAN+rVV10", "program": "our DFT code", "energy_above_hull_meV_per_atom": 180, "magnetic_order": "ferromagnetic", "kind_of_order_is_decided_in_this_method": false}, "notes_on_the_results": {"notes": ["By Löwdin's projections, N1's p orbital along the axis of Vzz holds 1.45 electrons, and the two across it 1.24 each on average; N2's p orbital along the axis of Vzz holds 1.44 electrons, and the two across it 1.24 each on average; N3's p orbital along the axis of Vzz holds 1.43 electrons, and the two across it 1.22 each on average. These counts move charge from anions to cations, so they compare only between sites with like neighbours, and to about 0.03 electron. In our tests such counts followed large changes of a gradient, but not always those of about 10%.", "Where the asymmetry is near 1, Vzz's sign and axis say little.", "The remaining notes are on the crystal's structure and ground state.", "The magnetic order is undecided, since the lowest states are too close to rank with confidence. The spins lie 7.3 Å or more apart and hardly couple, so they would be paramagnetic at all but the lowest temperatures."]}, "run_times": {"this_property": ["Our DFT code, r²SCAN+rVV10 single point with electric field gradients (58 atoms, 48 k-points, spin-polarised): 89 s on 16 vCPUs (AMD EPYC).", "Our DFT code, r²SCAN+rVV10 single point (58 atoms, 48 k-points, spin-polarised): 4.9 min on 16 vCPUs (Intel Xeon).", "Together these used 1.7 vCPU-hours."]}}